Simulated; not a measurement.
{"formula": "MgHg2S3", "space_group": "Imm2", "property": "surface energy and band edges", "of": {"face": "(1 0 0)", "termination": "MgHg2S3, with MgHg2S3 at 2.06 Å beneath it as cut"}, "method": {"name": "r²SCAN+rVV10 on a slab, with HSE06 for the band edges that are marked so", "program": "dft", "known_error": "In our tests on ten faces, ionisation energies were on average 0.4 eV off in HSE06 and 0.8 in r²SCAN, and up to 1.1 and 1.7 too low (MgO), and seven faces' affinities 0.3 and 0.4 eV off on average, and up to 0.9 and 1.2; the surface energy is untested."}, "notes": ["The cut breaks 5.6 Hg–S (2.55 Å) and 2.8 Mg–S (2.44 Å) bonds per nm², for the two new faces together.", "The slab is bare and stoichiometric. A learned potential (PET-OMat) chose its cut and starting positions, from which r²SCAN+rVV10 relaxed it, with its middle held. A reconstruction may have been missed.", "The values leave out spin–orbit coupling.", "The remaining notes are on the crystal's structure and ground state.", "Without spin–orbit coupling, a narrow gap in r²SCAN+rVV10 of a compound of Sb, Te, Hg or Tl can be too wide as well as too narrow."], "values": {"surface_energy_J_per_m2": 0.5, "ionisation_energy_eV": 6.01, "electron_affinity_eV": 5.08, "ionisation_energy_hse06_eV": 6.35, "electron_affinity_hse06_eV": 4.81, "gap_at_face_eV": 0.93, "tensile_surface_stress_averaged_over_directions_N_per_m": 0.2, "outer_atoms_move_out_from_slab_middle_A": {"Mg": -0.41, "Hg": -0.48, "S": {"least": 0.06, "greatest": 0.22}}}, "structure": {"cell": {"a": 4.125, "b": 12.313, "c": 5.781}, "sites": [["Mg", "2a", 0, 0, 0], ["Hg", "4d", 0, 0.3348, 0.0057], ["S", "2b", 0, 0.5, 0.2739], ["S", "4d", 0, 0.161, 0.2455]], "relaxed_in": "r²SCAN+rVV10", "starting_structure": "a calculated one from the Alexandria database", "slab": {"atoms": 48, "thickness_A": 16.5, "surface_cell": {"a": 5.78, "b": 12.31, "gamma": 90.0}}}, "ground_state": {"method": "r²SCAN+rVV10", "program": "dft", "energy_above_hull_meV_per_atom": 54, "magnetic_order": "none"}, "run_times": {"this_property": ["The learned potential PET-OMat, first guess at the structure, which DFT may not use (6 atoms): 8 s on 4 vCPUs (Intel Xeon).", "The learned potential PET-OMat, screening and relaxations of candidate slabs, 3 runs (at most 128 atoms): from 27 s (1 face) to 3.5 min (14 faces) on 16 vCPUs, summing to 5.1 min.", "r²SCAN+rVV10 relaxation in a fixed cell (18 atoms, 24 k-points, cell with vacuum, 4 steps): 44 s on 4 vCPUs (AMD EPYC).", "r²SCAN+rVV10 relaxation in a fixed cell, 5 runs (cell with vacuum): from 21 s (24 atoms, 24 k-points, 6 steps) to 3.3 min (48 atoms, 8 k-points, 13 steps) on 16 vCPUs (AMD EPYC), summing to 7.0 min.", "r²SCAN+rVV10 single point, 7 runs: from 17 s (6 atoms, 210 k-points) to 43 s (30 atoms, 6 k-points, cell with vacuum) on 4 vCPUs, summing to 3.2 min.", "r²SCAN+rVV10 single point, 5 runs (cell with vacuum): from 30 s (48 atoms, 6 k-points) to 1.7 min (72 atoms, 15 k-points) on 16 vCPUs (AMD EPYC), summing to 4.3 min.", "r²SCAN+rVV10 single point with band energies, 3 runs (cell with vacuum): from 39 s (24 atoms, 35 k-points, bands at 33 k-points) to 2.9 min (72 atoms, 15 k-points, bands at 18 k-points) on 16 vCPUs (AMD EPYC), summing to 4.6 min.", "r²SCAN+rVV10 single point with band energies (6 atoms, 135 k-points, bands at 1 k-point): 9 s on 4 vCPUs (Intel Xeon).", "HSE06 single point (6 atoms, 135 k-points): 14 s on 16 vCPUs (AMD EPYC).", "HSE06 single point, 2 runs (cell with vacuum): 3.6 min (18 atoms, 12 k-points) and 10 min (30 atoms, 6 k-points) on 16 vCPUs (AMD EPYC).", "HSE06 single point, unfinished (48 atoms, 6 k-points, cell with vacuum): 5.0 h on 16 vCPUs (AMD EPYC).", "Together these used 90 vCPU-hours.", "These runs were for 3 cuts of its faces together."]}}